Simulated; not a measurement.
{"formula": "Mg2NbN3", "space_group": "C2/c", "property": "point defect", "of": {"defect": "Mg vacancy"}, "method": {"name": "HSE06 supercell at one k-point, with the atoms held where r²SCAN left them after a search in PBEsol, and corrected for its size", "program": "VASP 6.6.1, with our DFT code for the band gap and the permittivities, and pydefect 0.10.1 for the correction"}, "notes": ["Charges from +4 to −2 were calculated, in a supercell of 72 atoms whose images lie 9.5 Å apart. There, at one mean-value k-point, away from Γ, VASP relaxed 54 defect structures with PBEsol, and then, with r²SCAN, the best at each charge that the defect held. A relaxation stops, often at its first step in the second functional, once it is predicted to gain under 4 meV more in the first or 8 meV in the second, and that gain is counted. One that runs out of steps may have up to 50 meV left. The size correction (after Kumagai and Oba) uses a static permittivity of 11 to 76 by axis.", "VASP then ran HSE06 on six of the defect's structures and on the perfect cell, with the atoms held. Those are the states that were stable in r²SCAN or might become so, and the hybrid hasn't tested any other charge. The valence-band top is the perfect cell's highest level, moved by r²SCAN's step from its k-point to the true top, and the gap of 2.3 eV is HSE06's by our DFT code.", "At a charge of 0 or above, the vacancy's holes can bond the anions around it in many ways. So further starting structures brought those anions together, or moved one towards the empty site. The most promising new structures, if any, were also relaxed in r²SCAN, and count where it finds them clearly lower. A still lower one isn't ruled out.", "Only the nearest neighbours are listed, so longer bonds may be left out.", "The remaining notes are on the crystal's structure and ground state.", "The gap in r²SCAN is typically 20 to 30% too narrow, by our tests."], "caution": "Some of these results are doubtful; see the notes after them.", "structure": {"cell": {"a": 9.485, "b": 6.153, "c": 5.7, "beta": 117.83}, "sites": [["Mg", "8f", 0.1649, 0.0806, 0.0772], ["Nb", "4e", 0, 0.4106, 0.25], ["N", "4e", 0, 0.0995, 0.25], ["N", "8f", 0.1563, 0.4303, 0.0736]], "relaxed_in": "r²SCAN", "starting_structure": "a calculated one from the Materials Project"}, "values": {"host_band_gap_eV": 2.31, "stable_charges": null, "transition_levels": [{"charges": "+4/-2", "above_valence_band_eV": null, "below_conduction_band_eV": null}]}, "ground_state": {"method": "r²SCAN", "program": "our DFT code", "energy_above_hull_meV_per_atom": 0, "magnetic_order": "none"}, "notes_on_the_results": {"notes": ["As the Fermi level rises through the gap, the defect's charge seems to go from +4 to −2. (+4/−2) isn't settled: at a charge of +3, its electron might trap itself in so polar a crystal, and no distortion that would trap it was calculated. Whatever that state's energy, the charges +4 and +2 cross 0.59 eV above the valence-band top and 1.71 eV below the conduction-band bottom. The charge of +4 may not be stable at all, since the state at a charge of 0 may lie lower. The charge of −2 may not be stable at all, since the state at a charge of +3 may lie lower.", "Counting from the valence-band top, the study from r²SCAN's energies, in the same gap, has (+4/−2) unsettled at 0.35 eV. Not all of that study's levels are settled.", "At a charge of −2, its 5 nearest N (at first 2.10 to 2.23 Å away) move about 0.15 Å outwards. At a charge of +4, one N atom nearby moves 1.7 Å towards the site, and then has 2 N at 1.31 Å, while one other N atom moves 0.9 Å towards the site.", "At a charge of +2, HSE06 leaves a force of 1.9 eV/Å, net of any in the perfect cell, on an atom of a localised state that misses being stable by 0.39 eV, so that state might gain up to some tenths of an eV by relaxing.", "These further numbers aren't settled. By HSE06's own states, at +4, +2, +1, 0, −1 and −2, (0/−1) lies 0.56 eV inside the valence band, and (+4/−2) lies 0.40 eV above the valence-band top.", "The study in r²SCAN has these doubts, which the hybrid hasn't tested. With the Fermi level at the valence-band top, Nb on Mg's site and a distant vacancy of Nb together cost 3.5 eV less, so there this vacancy may turn into such a pair."], "on_the_method": {"known_error": "This sort of defect wasn't checked systematically, but donors' levels deeper than 0.1 eV were 0.3 eV from measured ones on average, and anion vacancies' 0.5 eV."}}, "run_times": {"this_property": ["Our DFT code, r²SCAN single point (12 atoms, 60 k-points): 6 s on 4 vCPUs (Intel Xeon 6975P-C).", "Our DFT code, HSE06 single point with band energies (12 atoms, 60 k-points, bands at 5 k-points): 46 s on 16 vCPUs (AMD EPYC).", "Our DFT code, r²SCAN single point with band energies (12 atoms, 5×5×5 k-mesh, bands at 4 k-points): 9 s on 4 vCPUs (AMD EPYC).", "Our DFT code, r²SCAN DFPT Γ-point phonons, permittivity and Born charges with their ground state (12 atoms, 105 k-points, further k-points of its own for the field's response): 44 s on 16 vCPUs (Intel Xeon).", "pydefect, finite-size charge corrections, 60 runs: 2 to 9 s each on 4 vCPUs, summing to 2.9 min.", "Its runs, timed or not, include those on the perfect crystal, and the semilocal search for the defect's structures."]}}